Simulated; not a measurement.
{"material": "amorphous Co₄₇B₂₇Fe₁₃Hf₁₃", "nominal_atomic_percent": {"B": 27.0, "Co": 47.0, "Fe": 13.0, "Hf": 13.0}, "how_its_cells_were_made": "The learned potential PET-OMat-S 1.0 cooled 4 melts of about 100 atoms (starting temperature 3600 to 4000 K) at 99 to 110 K/ps, with its pressure corrected to DFT's, to 45% of their starting temperature, and then to 300 K in a few ps. VASP, in r²SCAN at one k-point, with collinear spin from a ferromagnetic start, then relaxed each glass's atoms and volume at 0 K. So fast a quench leaves more disorder than a real glass has, and the composition may really crystallise or unmix.", "cell": "Number 2 of 4. One cell's values scatter about the glass's.", "atoms_in_the_cell": {"B": 27, "Co": 47, "Fe": 13, "Hf": 13}, "structure": {"method": "A learned potential's quench, relaxed in r²SCAN by VASP.", "cubic_cell_side_angstrom": 10.23, "positions_angstrom": {"B": [[1.57, 6.92, 5.84], [6.84, 10.09, 8.8], [3.34, 1.43, 8.16], [8.01, 2.1, 5.89], [3.7, 5.65, 1.62], [6.47, 7.38, 0.55], [5.78, 2.41, 0.46], [2.17, 4.38, 4.02], [6.15, 8.45, 1.95], [9.35, 2.29, 1.8], [8.45, 9.27, 8.93], [5.34, 3.1, 3.06], [9.59, 2.6, 8.45], [9.45, 8.83, 2.96], [2.24, 6.56, 1.0], [4.57, 8.64, 4.86], [2.29, 4.4, 7.35], [7.83, 7.96, 6.07], [5.57, 3.7, 7.85], [7.58, 6.31, 3.45], [9.57, 6.02, 8.55], [5.21, 9.37, 8.25], [7.43, 9.24, 7.26], [2.73, 6.91, 9.62], [4.93, 6.42, 6.55], [0.46, 4.05, 3.82], [2.02, 8.2, 8.69]], "Co": [[8.9, 7.44, 4.35], [9.43, 2.4, 3.82], [1.07, 9.67, 2.69], [0.51, 6.02, 0.03], [3.94, 4.53, 3.28], [4.12, 7.59, 8.28], [7.01, 6.32, 5.39], [8.67, 0.46, 2.3], [4.02, 2.31, 1.6], [0.67, 8.46, 4.7], [3.39, 7.61, 6.03], [6.49, 8.08, 8.9], [6.56, 4.73, 3.31], [6.53, 3.88, 9.57], [3.63, 2.96, 6.94], [7.1, 5.47, 0.9], [5.55, 0.14, 4.77], [6.59, 8.26, 3.97], [2.96, 5.27, 5.65], [8.8, 4.44, 9.55], [4.66, 8.55, 0.46], [2.78, 9.71, 4.47], [2.49, 1.52, 10.11], [1.36, 3.34, 5.54], [1.82, 6.33, 7.78], [4.93, 6.62, 4.5], [5.24, 0.64, 9.85], [1.57, 8.84, 6.86], [7.2, 9.34, 0.49], [2.0, 0.96, 6.54], [7.33, 2.9, 1.97], [9.94, 2.02, 6.45], [8.0, 7.66, 2.09], [4.42, 2.84, 9.25], [1.65, 5.06, 2.18], [5.15, 4.24, 1.25], [4.9, 6.15, 10.02], [0.62, 5.9, 4.44], [5.83, 8.3, 6.46], [0.29, 3.02, 0.07], [5.4, 6.6, 2.19], [0.45, 0.8, 0.96], [0.39, 7.31, 2.14], [4.22, 5.12, 7.85], [8.45, 7.02, 10.02], [0.71, 0.75, 4.65], [4.49, 8.89, 2.91]], "Fe": [[6.76, 2.2, 4.33], [0.09, 4.42, 7.56], [3.91, 9.88, 6.65], [10.2, 7.93, 8.73], [1.83, 8.6, 0.52], [3.15, 0.11, 1.7], [1.54, 2.65, 8.17], [7.78, 3.26, 7.57], [9.56, 9.02, 0.69], [9.47, 9.03, 6.79], [3.25, 9.78, 9.05], [9.79, 6.69, 6.56], [8.36, 0.81, 7.59]], "Hf": [[8.23, 10.18, 4.83], [5.86, 1.38, 7.13], [2.6, 4.42, 9.97], [5.95, 0.65, 2.22], [8.68, 4.43, 5.18], [8.04, 1.56, 10.05], [3.71, 1.93, 4.55], [7.04, 5.89, 7.88], [1.56, 2.47, 2.45], [9.29, 4.89, 2.05], [2.7, 7.15, 3.38], [0.52, 0.3, 8.72], [5.48, 4.2, 5.53]]}}, "density": {"method": "The volume that VASP's r²SCAN gave after the learned potential's quench.", "known_error": "Against 31 measured amorphous metals it was 3% high on average, and its root-mean-square error in a change was 9%.", "g_per_cm3": 9.47}}